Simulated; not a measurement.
{"formula": "TlFeI3", "space_group": "Pnma", "property": "relaxed structure and formation energy", "method": {"name": "r²SCAN+U+rVV10 (U = 2.5 eV on Fe)", "program": "our DFT code", "known_error": "On oxides and halides with a U in our tests, it missed measured formation enthalpies by 0.03 eV per atom and volumes by 2% on average. Its competing phases and elements may have used any of our builds. Put on one zero, their energies agreed within 0.13 meV per atom in nine of ten, but about one magnetic run in fifty ended in another state."}, "notes": ["A learned potential took the relaxation's first steps, and DFT finished it. No distortion of lower symmetry was looked for, except any that an order of spins or orbitals brings, so the crystal may be unstable against one.", "The values with spin–orbit coupling rest on a further run, with no atom moved and the spins started along c. All the others leave it out. In our tests on six compounds, our DFT code and VASP differed by 0.01 eV per atom on average in the coupling's effect on the formation energy.", "The hull is built from a list of measured and predicted phases of these elements, in the same method. Most of those were relaxed by a learned potential and then loosely by DFT, which in a few left the potential's cell as it was.", "The energies of the metals with a U, and of O₂, F₂ and Cl₂, each have a shift that is fitted to measured formation enthalpies.", "A label such as I1 counts that element's sites, in the structure's order.", "The formation energy is relative to hcp Tl, Fe's fitted energy and solid I₂.", "Our list of phases has no other structure of this formula, so none was compared.", "In our tests on five chlorides and bromides, the gap in r²SCAN with a U was up to 1.5 eV too narrow.", "With spin–orbit coupling a gap in r²SCAN+U+rVV10 is usually too narrow, so it needn't be nearer the real one than the gap without.", "r²SCAN+U+rVV10 can choose the wrong magnetic order, or give one to a crystal that really has none."], "caution": "Some of these results are doubtful; see the notes after them.", "structure": {"cell": {"a": 9.966, "b": 4.266, "c": 15.858}, "sites": [["Tl", "4c", 0.0512, 0.25, 0.1715], ["Fe", "4c", 0.3392, 0.25, 0.947], ["I", "4c", 0.223, 0.25, 0.7895], ["I", "4c", 0.3286, 0.25, 0.507], ["I", "4c", 0.4767, 0.25, 0.104]], "relaxed_in": "r²SCAN+U+rVV10 (U = 2.5 eV on Fe)", "before_relaxation": {"source": "a measured one from the Crystallography Open Database", "space_group": "Pnma", "cell": {"a": 9.967, "b": 4.241, "c": 15.981}, "sites": [["Tl", "4c", 0.0558, 0.25, 0.1734], ["Fe", "4c", 0.3381, 0.25, 0.9458], ["I", "4c", 0.2228, 0.25, 0.7885], ["I", "4c", 0.3286, 0.25, 0.5068], ["I", "4c", 0.4778, 0.25, 0.1043]]}}, "values": {"formation_energy_eV_per_atom": -0.557, "energy_above_hull_meV_per_atom": 0, "band_gap_eV": 2.25, "gap_is_direct": false, "least_direct_gap_eV": 2.32, "density_g_per_cm3": 6.31, "volume_Å3_per_atom": 33.71, "magnetic_order": "antiferromagnetic", "kind_of_order_is_decided_in_this_method": true, "net_moment_μB_per_formula_unit": 0.0, "formation_energy_with_spin_orbit_eV_per_atom": -0.51, "band_gap_with_spin_orbit_eV": 1.97, "dimensions_of_bonding": 3, "is_polar": false, "nearest_neighbours_Å": {"Fe–I": 2.75, "Tl–I": 3.52}, "neighbours": {"Tl": "8 I at 3.52 to 3.64 Å", "Fe": "6 I at 2.75 to 2.93 Å [FeI₆ octahedron, angles 85 to 96°]", "I1": "1 Fe at 2.75 Å and 4 Tl (2 at 3.52 and 2 at 3.62 Å)", "I2": "2 Fe at 2.87 Å (96° apart) and 3 Tl (2 at 3.58 and 1 at 3.60 Å)", "I3": "3 Fe (1 at 2.84 and 2 at 2.93 Å) and 1 Tl at 3.64 Å"}, "lowest_mixture_of_other_formulas": [{"formula": "FeI2", "space_group": "C2/m", "share_of_atoms": 0.6, "formation_energy_eV_per_atom": -0.431, "structure_is_from": "the Materials Project"}, {"formula": "TlI", "space_group": "Cmcm", "share_of_atoms": 0.4, "formation_energy_eV_per_atom": -0.724, "structure_is_from": "the Materials Project"}], "energy_above_that_mixture_meV_per_atom": -8}, "measured": ["Measured at an unlisted temperature: a = 9.967 Å, b = 4.241 Å and c = 15.981 Å (Zandbergen, Journal of Solid State Chemistry 37, 189, 1981; COD 1539986). The relaxed volume is 0.2% smaller. In the measured cell, the relaxed fractional coordinates put every atom within 0.06 Å of its measured place.", "Measured: volume 33.77 Å³/atom (diffraction)."], "notes_on_the_results": {"notes": ["Through its 8 I, Tl shares faces with 2 Tl, edges with 4 Tl and 5 Fe, and corners with 4 Tl and 3 Fe. Through its 6 I, Fe shares edges with 5 Tl and 4 Fe, and corners with 3 Tl.", "Occupations of the d shells' natural orbitals, out of 1 for each spin, with U = 2.5 eV on Fe: Fe, majority 1.00 × 5 and minority 0.99, 0.20, 0.09, 0.03 × 2.", "The electrons with a U may settle in several states, and this is the lowest that a search found in this cell.", "The band gap is indirect, from a point near k = (0.11, 0, 0.17) to a point near k = (0, 0.45, 0). The least direct gap lies at a point near k = (0.11, 0, 0). Here k is in the reciprocal axes of the conventional cell.", "Its band edges weren't searched for again with spin–orbit coupling, so its gap with that may be too wide."]}, "run_times": {"relaxation_and_ground_state": ["Our DFT code, r²SCAN+U+rVV10 single point, 9 runs (20 atoms): from 18 s (16 k-points, light settings) to 91 s (16 k-points, spin-polarised) on 4 vCPUs (AMD EPYC), summing to 7.3 min.", "Our DFT code, r²SCAN+U+rVV10 single point, 8 runs (spin-polarised, light settings): from 16 s (20 atoms, 16 k-points) to 43 s (40 atoms, 8 k-points) on 16 vCPUs (AMD EPYC), summing to 4.0 min.", "Our DFT code, r²SCAN+U+rVV10 search for the lowest filling of the orbitals, 2 runs (20 atoms, 6 k-points, spin-polarised, light settings): 69 s to 7.5 min each on 4 vCPUs (AMD EPYC).", "Our DFT code, r²SCAN+U+rVV10 relaxation, 4 runs (20 atoms, spin-polarised): from 32 s (60 k-points, 2 steps) to 2.6 min (60 k-points, 4 steps) on 16 vCPUs (AMD EPYC), summing to 4.8 min.", "Our DFT code, r²SCAN+U+rVV10 single point with band energies, 4 runs (20 atoms, spin-polarised): from 26 s (12 k-points, bands at 16 k-points) to 66 s (60 k-points, bands at 53 k-points) on 16 vCPUs (AMD EPYC), summing to 3.1 min.", "Our DFT code, r²SCAN+U+rVV10+SOC single point with band energies (20 atoms, 12 k-points, bands at 16 k-points): 63 s on 16 vCPUs (AMD EPYC).", "Together these used 4.5 vCPU-hours."]}}